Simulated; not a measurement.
{"formula": "KLiBi2F8", "space_group": "P-1", "property": "Bader charges", "method": {"name": "r²SCAN, with Bader's analysis of the density", "program": "our DFT code", "known_error": "In our tests on over 100 crystals, our DFT code's and VASP's mean charges of an element differed by 0.01 e in the median, and by about 0.3 e at most, in perchlorates, where our DFT code's match a calculation with all the electrons."}, "notes": ["Sites are numbered by element in the order of the structure's list, and are given only where an element's atoms differ by 0.05 e or more.", "A Bader charge is not an oxidation state: in a salt it's usually smaller, and in an alloy it also counts how the atoms share the space.", "Our own script averages the atoms' charges, and gives any maximum of the density on a bond between two like atoms of a non-metal or metalloid to those atoms.", "The values leave out spin–orbit coupling.", "The remaining notes are on the crystal's structure and ground state.", "Without spin–orbit coupling, the gap in r²SCAN of a compound of Pb, Bi or Po can be far wider than the real one, as it is in PbTe and Bi₂Te₃.", "With spin–orbit coupling a gap in r²SCAN is usually too narrow, so it needn't be nearer the real one than the gap without."], "structure": {"cell": {"a": 4.094, "b": 5.831, "c": 7.724, "alpha": 96.06, "beta": 91.47, "gamma": 89.56}, "sites": [["K", "1a", 0, 0, 0], ["Li", "1b", 0, 0, 0.5], ["Bi", "2i", 0.4715, 0.4609, 0.7409], ["F", "2i", 0.0018, 0.3585, 0.2424], ["F", "2i", 0.0402, 0.1914, 0.7034], ["F", "2i", 0.4772, 0.7336, 0.5483], ["F", "2i", 0.5015, 0.7202, 0.9901]], "relaxed_in": "r²SCAN", "starting_structure": "a calculated one from the Alexandria database"}, "values": {"mean_charges_e": {"K": 0.89, "Li": 0.93, "Bi": 2.27, "F": -0.79}, "charges_of_unlike_sites_e": {"F1": -0.77, "F2": -0.83, "F3": -0.79, "F4": -0.79}, "mean_basin_volumes_Å3": {"K": 17.7, "Li": 3.9, "Bi": 17.0, "F": 15.8}}, "ground_state": {"method": "r²SCAN", "program": "our DFT code", "energy_above_hull_meV_per_atom": 69, "magnetic_order": "none"}, "run_times": {"this_property": ["Our DFT code, r²SCAN single point with Bader charges (12 atoms, 216 k-points): 12 s on 16 vCPUs (Intel Xeon)."]}}